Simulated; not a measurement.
{"formula": "YPd6Sn", "space_group": "P4/mmm", "property": "relaxed structure and formation energy", "method": {"name": "r²SCAN", "program": "dft", "known_error": "On alloys and other crystals with few anions or none in our tests, it missed measured formation enthalpies by 0.05 eV per atom and volumes by 1.5% on average. Its competing phases and elements may have used any of our builds. Put on one zero, their energies agreed within 0.13 meV per atom in nine of ten, but about one magnetic run in fifty ended in another state."}, "notes": ["A learned potential took the relaxation's first steps, and DFT finished it. No distortion of lower symmetry was looked for, except any that an order of spins or orbitals brings, so the crystal may be unstable against one.", "The values with spin–orbit coupling rest on a further run, with no atom moved. All the others leave it out.", "The hull is built from a list of measured and predicted phases of these elements, in the same method. Most of those were relaxed by a learned potential and then loosely by DFT, which in a few left the potential's cell as it was.", "In our tests the cohesive energies of 22 transition metals missed by 0.4 eV per atom on average, and a compound carries its elements' errors in proportion.", "The states at the Fermi level are averaged over about 0.1 eV.", "A label such as Pd1 counts that element's sites, in the structure's order.", "The formation energy is relative to hcp Y (ferromagnetic in r²SCAN, unlike the real metal; the moments lower that metal by about 40 meV per Y atom), fcc Pd (ferromagnetic in r²SCAN, unlike the real metal; the moments lower that metal by about 10 meV per Pd atom) and grey Sn.", "Our list of phases has no other structure of this formula, so none was compared.", "r²SCAN puts grey tin, the reference for Sn, about 0.1 eV per atom too far below white tin, the metal (against the real difference in Mehl et al., arXiv:2010.07168). So a metal's formation energy can be about 0.1 eV too high for each Sn atom, as our fit to measured intermetallics also finds, with a wide scatter. That changes its energy above the hull only where elemental Sn is a competing phase."], "values": {"formation_energy_eV_per_atom": -0.688, "energy_above_hull_meV_per_atom": 4, "cohesive_energy_eV_per_atom": 4.69, "band_gap_eV": 0.0, "states_at_fermi_level_per_eV_per_atom": 0.21, "unenhanced_sommerfeld_coefficient_mJ_per_K2_per_mol_of_atoms": 0.5, "density_g_per_cm3": 10.58, "volume_Å3_per_atom": 16.61, "magnetic_order": "none", "formation_energy_with_spin_orbit_eV_per_atom": -0.682, "band_gap_with_spin_orbit_eV": 0.0, "states_at_fermi_level_with_spin_orbit_per_eV_per_atom": 0.21, "dimensions_of_bonding": 3, "is_polar": false, "nearest_neighbours_Å": {"Pd–Pd": 2.8, "Pd–Sn": 2.8, "Y–Pd": 2.88}, "neighbours": {"Y": "12 Pd (4 at 2.88 and 8 at 2.91 Å) [cuboctahedron]", "Pd1": "4 Y at 2.88 Å and 8 Pd at 2.91 Å [cuboctahedron]", "Pd2": "8 Pd at 2.80 Å and 4 Sn at 2.88 Å [cuboctahedron]", "Pd3": "8 Pd (2 at 2.80, 4 at 2.88 and 2 at 2.91 Å), 2 Sn at 2.80 Å and 2 Y at 2.91 Å [cuboctahedron]", "Sn": "12 Pd (8 at 2.80 and 4 at 2.88 Å) [cuboctahedron]"}, "lowest_mixture_of_other_formulas": [{"formula": "Pd3Sn", "space_group": "Pm-3m", "share_of_atoms": 0.5, "formation_energy_eV_per_atom": -0.5, "structure_is_from": "the Materials Project"}, {"formula": "YPd3", "space_group": "Pm-3m", "share_of_atoms": 0.5, "formation_energy_eV_per_atom": -0.883, "structure_is_from": "the Materials Project"}], "energy_above_that_mixture_meV_per_atom": 4}, "structure": {"cell": {"a": 4.069, "c": 8.025}, "sites": [["Y", "1a", 0, 0, 0], ["Pd", "1c", 0.5, 0.5, 0], ["Pd", "1d", 0.5, 0.5, 0.5], ["Pd", "4i", 0, 0.5, 0.2595], ["Sn", "1b", 0, 0, 0.5]], "relaxed_in": "r²SCAN", "before_relaxation": {"source": "a calculated one from the Alexandria database", "space_group": "P4/mmm", "cell": {"a": 4.106, "c": 8.102}, "sites": [["Y", "1a", 0, 0, 0], ["Pd", "1c", 0.5, 0.5, 0], ["Pd", "1d", 0.5, 0.5, 0.5], ["Pd", "4i", 0, 0.5, 0.2591], ["Sn", "1b", 0, 0, 0.5]]}}, "notes_on_the_results": {"notes": ["The relaxed crystal is itself among the listed phases, one from Alexandria.", "No lower state came from starting with parallel spins."]}, "run_times": {"relaxation_and_ground_state": ["The learned potential PET-MAD, first guess at the structure, which DFT may not use (8 atoms): 10 s on 4 vCPUs (Intel Xeon).", "r²SCAN single point, 5 runs (8 atoms): from 7 s (216 k-points, light settings) to 13 s (648 k-points) on 4 vCPUs (AMD EPYC), summing to 48 s.", "r²SCAN relaxation (8 atoms, 294 k-points, 4 steps): 13 s on 4 vCPUs (AMD EPYC).", "r²SCAN single point with band energies (8 atoms, 384 k-points, bands at 160 k-points): 19 s on 4 vCPUs (AMD EPYC).", "r²SCAN single point with density of states (8 atoms, 128 k-points, 1,024-point k-mesh for the density of states): 16 s on 4 vCPUs (AMD EPYC).", "r²SCAN+SOC single point with density of states (8 atoms, 128 k-points, 1,024-point k-mesh for the density of states): 17 s on 16 vCPUs (AMD EPYC).", "Together these used 12 vCPU-minutes."]}}